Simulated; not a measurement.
{"formula": "PtI3Br", "space_group": "Cc", "property": "electric field gradients and quadrupole couplings", "method": {"name": "r²SCAN+rVV10", "program": "dft", "known_error": "In our tests on 74 crystals, 83 quadrupole couplings of various elements lay typically 10% from the measured ones, and within 25% four times in five, though small ones can be far off."}, "notes": ["The gradients are for atoms at rest. Vzz is the tensor's principal value of largest size. A coupling is the size of eQVzz/h, for the isotope's tabulated quadrupole moment Q (Stone, IAEA, INDC(NDS)-0833, 2021). A site's number counts its element's sites in the structure's order.", "Spin–orbit coupling is left out, which can move the gradients at and beside Pt and I. In our tests it moved some heavy elements' by next to nothing, and Bi's in Bi₂Se₃ by over half.", "The remaining notes are on the crystal's structure and ground state.", "With spin–orbit coupling a gap in r²SCAN+rVV10 is usually too narrow, so it needn't be nearer the real one than the gap without."], "caution": "The crystal's structure or ground state is in some doubt; see the notes after the results.", "structure": {"cell": {"a": 7.784, "b": 15.252, "c": 6.73, "beta": 124.63}, "sites": [["Pt", "4a", 0, 0.1893, 0], ["I", "4a", 0.2446, 0.0705, 0.9862], ["I", "4a", 0.2466, 0.3159, 0.0176], ["I", "4a", 0.2434, 0.1871, 0.4829], ["Br", "4a", 0.2762, 0.4256, 0.5102]], "relaxed_in": "r²SCAN+rVV10", "starting_structure": "a calculated one from the Alexandria database"}, "values": {"sites": {"Pt": {"Vzz_1e21_V_per_m2": null}, "I1": {"Vzz_1e21_V_per_m2": 91.9, "asymmetry": 0.11, "isotope": "127I", "quadrupole_coupling_size_MHz": 1529, "highest_NQR_line_MHz": 458}, "I2": {"Vzz_1e21_V_per_m2": -87.0, "asymmetry": 0.19, "isotope": "127I", "quadrupole_coupling_size_MHz": 1447, "highest_NQR_line_MHz": 431}, "I3": {"Vzz_1e21_V_per_m2": -83.2, "asymmetry": 0.19, "isotope": "127I", "quadrupole_coupling_size_MHz": 1383, "highest_NQR_line_MHz": 412}, "Br": {"Vzz_1e21_V_per_m2": 63.1, "asymmetry": 0.06, "Vzz_axis": "towards a neighbouring Pt", "isotope": "79Br", "quadrupole_coupling_size_MHz": 471, "highest_NQR_line_MHz": 236}}}, "ground_state": {"method": "r²SCAN+rVV10", "program": "dft", "energy_above_hull_meV_per_atom": 7, "magnetic_order": "none"}, "notes_on_the_results": {"notes": ["In 10²¹ V/m², Vzz comes out as +5.02 (asymmetry 0.35) at Pt. That isn't given as a value, since it's what is left of large parts that cancel, on which our codes have disagreed.", "Among the atoms of Br, Vzz lies along 2 different directions.", "By Löwdin's projections, Br's p orbital along the axis of Vzz holds 1.44 electrons, and the two across it 1.96 each on average. These counts move charge from anions to cations, so they compare only between sites with like neighbours, and to about 0.03 electron. In our tests such counts followed large changes of a gradient, but not always those of about 10%.", "The remaining notes are on the crystal's structure and ground state.", "In our tests on compounds of Rh, Ir, Pd, Pt or Au with oxygen or a halogen, so narrow a gap in r²SCAN+rVV10 was typically 45 to 65% narrower than HSE06's, which may itself be too wide."]}, "run_times": {"this_property": ["r²SCAN+rVV10 single point with electric field gradients (10 atoms, 120 k-points): 20 s on 16 vCPUs (Intel Xeon).", "r²SCAN+rVV10 single point (10 atoms, 120 k-points): 35 s on 16 vCPUs (Intel Xeon).", "Together these used 15 vCPU-minutes."]}}